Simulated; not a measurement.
{"material": "CrB on In₂AsP(001)", "family": "metallic compounds on III–V and II–VI semiconductors", "design": {"semiconductor": "In2AsP", "face": "(001)", "contact": "CrB"}, "name": "CrB on In₂AsP(001)", "semiconductor": "In2AsP", "semiconductor_face": "(001)", "contact": "CrB", "contact_structure": "relaxed from COD 9008948", "contact_space_group": "Cmcm", "spin": "none, so any magnetic order is left out", "terminating_element": null, "segregated_element": null, "method": "Periodic cells of alternating semiconductor and contact, each with two interfaces and its own orientation of the contact, which takes the strain. The learned potential PET-MAD chose each cell's endings and arrangement. Our DFT code then relaxed all but the semiconductor's middle in r²SCAN (PAW, 480 eV). A barrier joins r²SCAN's Fermi level to the bulk's HSE06 band edges through the electrostatic potential in that middle, with spin–orbit coupling in the valence edge. It and the interface energy are means of the cell's two interfaces. The interface energy is against the bulk semiconductor and the strained contact, whose strain energy is the learned potential's, at the chemical potentials given, which are in the middle of any range that is left free, and against the pure element for any added atoms. That with no reservoir has each cell at the potentials that favour it least, of those that the two crystals allow with the difference between the two mixed elements held as given. A relaxation has settled once its forces are under 0.12 eV/Å and the next step promises under 0.03 eV, or once they are under 0.35 eV/Å and two steps have gained under 0.03 eV.", "check_against_measurements": {"summary": "This method failed its comparison with measurements on such contacts. Against 47 published barriers of cleanly laid contacts on III–V crystals, nearly all pure metals and two on an antimony-covered face, it was 0.30 eV off (root mean square), and 0.19 eV too low on average. The difference between two contacts on one crystal was 0.22 eV off, which is worse than the 0.17 eV of predicting none, though the difference between two semiconductors under one metal did beat that. These compounds, the ordered alloys and interface energies are unchecked. So these values are this method's, and aren't known to be a real contact's.", "properties": {}}, "notes": ["arsenic's chemical potential is against its layers as r²SCAN relaxed them, which lie much further apart than in grey arsenic", "every interface is clean and at 0 K; the search lets the outer 3 to 4 Å of each crystal mix, which for a reactive metal can take up most or all of the contact, as that may be only 11 Å thick", "the search is short and can miss the lowest arrangement, and the barriers have no image lowering or band bending", "the k-mesh is shifted to leave out the zone's centre, so states at a band's very edge aren't sampled; a negative barrier means that the Fermi level lies in the band, and its size is rough", "VASP supplied the band edges' small steps from the k-mesh to the true extrema, and the spin–orbit shift", "the two mixed elements' chemical potentials differ as the energies of formation of InAs and InP do, or as nearly as the contact allows", "In₂AsP is an ordered crystal, which stands for the alloy with equal parts"], "caution": "Some of these results are doubtful; see the notes after them.", "electron_barrier_eV": -0.0, "hole_barrier_eV": 0.75, "hse06_band_gap_eV": 0.75, "interface_energy_J_per_m2": 1.79, "interface_energy_with_no_reservoir_J_per_m2": 2.35, "values_are": "means over the cells", "cells_without_a_result": 0, "barrier_standard_error_eV": 0.14, "barrier_standard_error_is": "from these cells' scatter", "chemical_potentials_against_the_elements_eV": {"In": -0.37, "As": -0.39, "P": -0.37, "Cr": -0.54, "B": -0.54}, "cells": [{"contact_face": "(110)", "contact_strains_percent": [2.1, -2.4], "area_angstrom2": 72.2, "formula": "As23B48Cr59In36P21", "electron_barrier_eV": 0.02, "hole_barrier_eV": 0.73, "interface_energy_J_per_m2": 1.82, "rough_electron_barriers_at_the_semiconductors_upper_and_lower_faces_from_the_field_in_its_middle_eV": [-0.14, 0.18], "k_mesh": [4, 4, 1], "largest_force_eV_per_angstrom": 0.041, "relaxation_settled": true, "thickest_mixed_layer_angstrom": 0.0, "contact_atoms": 107, "contact_atoms_over_3.6_angstrom_from_the_semiconductors": 64, "structure_from_the_learned_potential": {"lattice_angstrom": [[8.495, 0.0, 0.0], [0.0, 8.496, 0.0], [2.01, -0.553, 41.17]], "species": ["Cr", "Cr", "Cr", "Cr", "Cr", "Cr", "B", "B", "B", "B", "B", "B", "B", "B", "B", "B", "B", "B", "Cr", "Cr", "Cr", "Cr", "Cr", "Cr", "Cr", "Cr", "Cr", "Cr", "Cr", "Cr", "P", "P", "P", "P", "As", "As", "In", "In", "In", "In", "As", "As", "As", "As", "In", "In", "In", "In", "P", "P", "P", "P", "In", "In", "In", "In", "As", "As", "As", "As", "In", "In", "In", "In", "P", "P", "P", "P", "In", "In", "In", "In", "As", "As", "As", "As", "In", "In", "In", "In", "P", "P", "P", "P", "In", "In", "In", "In", "As", "As", "As", "As", "In", "In", "In", "In", "P", "P", "P", "P", "In", "In", "In", "In", "As", "As", "As", "As", "As", "P", "Cr", "Cr", "Cr", "Cr", "Cr", "Cr", "Cr", "Cr", "Cr", "Cr", "Cr", "B", "B", "B", "B", "B", "B", "B", "B", "B", "B", "B", "B", "Cr", "Cr", "Cr", "Cr", "Cr", "Cr", "Cr", "Cr", "Cr", "Cr", "Cr", "Cr", "B", "B", "B", "B", "B", "B", "B", "B", "B", "B", "B", "B", "Cr", "Cr", "Cr", "Cr", "Cr", "Cr", "Cr", "Cr", "Cr", "Cr", "Cr", "Cr", "B", "B", "B", "B", "B", "B", "B", "B", "B", "B", "B", "B", "Cr", "Cr", "Cr", "Cr", "Cr", "Cr"], "cartesian_positions_angstrom": [[3.212, 0.54, -17.508], [7.459, 0.54, -17.508], [7.459, 3.379, -17.503], [3.212, 3.379, -17.503], [7.456, 6.203, -17.486], [3.208, 6.204, -17.487], [5.272, 0.533, -16.732], [1.025, 0.533, -16.732], [1.024, 3.385, -16.721], [5.271, 3.385, -16.721], [5.281, 6.201, -16.687], [1.033, 6.201, -16.687], [0.091, 1.959, -16.32], [4.338, 1.959, -16.32], [4.328, 4.804, -16.278], [0.08, 4.804, -16.277], [4.331, 7.612, -16.278], [0.084, 7.612, -16.278], [2.195, 1.956, -15.713], [6.442, 1.956, -15.713], [6.437, 7.619, -15.643], [2.19, 7.62, -15.643], [6.433, 4.774, -15.603], [2.186, 4.774, -15.603], [8.489, 3.391, -14.804], [4.242, 3.391, -14.804], [8.505, 0.538, -14.789], [4.258, 0.538, -14.789], [4.284, 6.21, -14.65], [0.036, 6.21, -14.649], [6.382, 0.64, -13.872], [2.134, 0.64, -13.872], [6.406, 6.229, -13.821], [2.16, 6.229, -13.821], [2.12, 3.186, -13.644], [6.368, 3.186, -13.644], [8.496, 8.067, -12.147], [4.243, 4.7, -12.145], [4.248, 8.069, -12.146], [8.491, 4.7, -12.144], [6.372, 8.414, -10.523], [2.125, 8.414, -10.523], [6.369, 4.333, -10.516], [2.122, 4.333, -10.516], [6.37, 6.377, -8.902], [6.371, 2.124, -9.009], [2.122, 6.377, -8.902], [2.124, 2.124, -9.009], [8.495, 6.372, -7.501], [8.495, 2.124, -7.501], [4.247, 6.372, -7.501], [4.247, 2.124, -7.501], [0.0, 0.0, -6.048], [8.495, 4.248, -6.048], [4.247, 0.0, -6.048], [4.247, 4.248, -6.048], [6.371, 8.496, -4.501], [6.371, 4.248, -4.501], [2.124, 8.496, -4.501], [2.124, 4.248, -4.501], [6.371, 6.372, -2.952], [6.371, 2.124, -2.952], [2.124, 6.372, -2.952], [2.124, 2.124, -2.952], [8.495, 6.372, -1.5], [8.495, 2.124, -1.5], [4.247, 6.372, -1.5], [4.247, 2.124, -1.5], [0.0, 0.0, -0.047], [8.495, 4.248, -0.047], [4.247, 0.0, -0.047], [4.247, 4.248, -0.047], [6.371, 8.496, 1.5], [6.371, 4.248, 1.5], [2.124, 8.496, 1.5], [2.124, 4.248, 1.5], [6.371, 6.372, 3.048], [6.371, 2.124, 3.048], [2.124, 6.372, 3.048], [2.124, 2.124, 3.048], [8.495, 6.372, 4.501], [8.495, 2.124, 4.501], [4.247, 6.372, 4.501], [4.247, 2.124, 4.501], [0.0, 0.0, 5.954], [8.495, 4.248, 5.954], [4.247, 0.0, 5.954], [4.247, 4.248, 5.954], [6.371, 8.496, 7.501], [6.371, 4.248, 7.501], [2.124, 8.496, 7.501], [2.124, 4.248, 7.501], [6.376, 6.369, 9.046], [6.379, 2.128, 9.044], [2.11, 6.378, 9.034], [2.111, 2.119, 9.032], [0.006, 6.393, 10.504], [0.008, 2.088, 10.504], [4.236, 6.407, 10.493], [4.238, 2.071, 10.492], [4.105, 4.239, 11.874], [0.034, 4.242, 11.931], [4.287, 8.488, 12.111], [0.061, 8.489, 12.125], [6.394, 6.986, 13.567], [6.397, 1.495, 13.569], [2.188, 6.971, 13.574], [2.188, 1.514, 13.574], [6.24, 4.238, 13.613], [2.145, 4.238, 13.702], [0.024, 4.235, 14.74], [0.043, 1.353, 14.768], [0.042, 7.117, 14.769], [4.299, 1.303, 14.796], [4.299, 7.167, 14.797], [2.094, 5.628, 15.573], [2.092, 2.843, 15.576], [6.338, 8.483, 15.58], [2.083, 8.484, 15.582], [6.344, 5.658, 15.593], [6.344, 2.814, 15.594], [4.195, 2.844, 16.193], [4.196, 5.628, 16.195], [8.437, 2.825, 16.242], [8.437, 5.647, 16.243], [8.427, 8.484, 16.285], [4.17, 8.484, 16.329], [3.261, 4.236, 16.623], [7.477, 4.236, 16.658], [7.475, 7.063, 16.659], [7.475, 1.409, 16.659], [3.23, 7.052, 16.664], [3.23, 1.421, 16.663], [5.31, 4.236, 17.426], [1.065, 7.063, 17.436], [1.065, 1.408, 17.436], [5.311, 1.413, 17.44], [5.311, 7.058, 17.441], [1.072, 4.236, 17.443], [7.394, 5.651, 18.241], [3.144, 5.647, 18.236], [7.39, 8.484, 18.24], [3.136, 8.484, 18.246], [7.394, 2.822, 18.24], [3.144, 2.826, 18.236], [5.225, 5.651, 19.017], [0.982, 5.651, 19.019], [5.228, 8.483, 19.02], [0.98, 8.483, 19.017], [5.225, 2.821, 19.017], [0.981, 2.82, 19.019], [4.256, 4.236, 19.376], [0.012, 4.236, 19.379], [4.256, 7.066, 19.378], [0.012, 7.067, 19.378], [4.256, 1.405, 19.378], [0.012, 1.404, 19.378], [2.098, 4.236, 20.159], [6.344, 4.236, 20.157], [2.098, 7.065, 20.157], [6.345, 7.065, 20.157], [2.097, 1.406, 20.155], [6.345, 1.405, 20.156], [8.432, 5.652, 20.962], [4.184, 5.651, 20.961], [8.432, 8.482, 20.958], [4.184, 8.482, 20.958], [8.431, 2.822, 20.959], [4.183, 2.822, 20.958], [6.27, 5.651, 21.738], [2.023, 5.651, 21.738], [6.272, 8.481, 21.732], [2.025, 8.481, 21.732], [6.271, 2.823, 21.733], [2.024, 2.823, 21.734], [5.299, 4.238, 22.097], [1.052, 4.238, 22.098], [5.3, 7.065, 22.096], [1.053, 7.065, 22.096], [5.301, 1.405, 22.091], [1.054, 1.405, 22.092], [3.133, 4.242, 22.889], [7.38, 4.242, 22.887], [3.131, 7.06, 22.884], [7.378, 7.06, 22.884], [3.134, 1.406, 22.869], [7.382, 1.406, 22.869]]}, "structure_relaxed_in_r2scan": {"lattice_angstrom": [[8.495, 0.0, 0.0], [0.0, 8.496, 0.0], [2.024, -0.544, 41.23]], "species": ["Cr", "Cr", "Cr", "Cr", "Cr", "Cr", "B", "B", "B", "B", "B", "B", "B", "B", "B", "B", "B", "B", "Cr", "Cr", "Cr", "Cr", "Cr", "Cr", "Cr", "Cr", "Cr", "Cr", "Cr", "Cr", "P", "P", "P", "P", "As", "As", "In", "In", "In", "In", "As", "As", "As", "As", "In", "In", "In", "In", "P", "P", "P", "P", "In", "In", "In", "In", "As", "As", "As", "As", "In", "In", "In", "In", "P", "P", "P", "P", "In", "In", "In", "In", "As", "As", "As", "As", "In", "In", "In", "In", "P", "P", "P", "P", "In", "In", "In", "In", "As", "As", "As", "As", "In", "In", "In", "In", "P", "P", "P", "P", "In", "In", "In", "In", "As", "As", "As", "As", "As", "P", "Cr", "Cr", "Cr", "Cr", "Cr", "Cr", "Cr", "Cr", "Cr", "Cr", "Cr", "B", "B", "B", "B", "B", "B", "B", "B", "B", "B", "B", "B", "Cr", "Cr", "Cr", "Cr", "Cr", "Cr", "Cr", "Cr", "Cr", "Cr", "Cr", "Cr", "B", "B", "B", "B", "B", "B", "B", "B", "B", "B", "B", "B", "Cr", "Cr", "Cr", "Cr", "Cr", "Cr", "Cr", "Cr", "Cr", "Cr", "Cr", "Cr", "B", "B", "B", "B", "B", "B", "B", "B", "B", "B", "B", "B", "Cr", "Cr", "Cr", "Cr", "Cr", "Cr"], "cartesian_positions_angstrom": [[3.215, 0.527, -17.544], [7.462, 0.527, -17.542], [7.464, 3.373, -17.537], [3.217, 3.374, -17.538], [7.461, 6.192, -17.511], [3.214, 6.193, -17.514], [5.275, 0.52, -16.76], [1.027, 0.52, -16.759], [1.034, 3.38, -16.742], [5.281, 3.38, -16.742], [5.284, 6.192, -16.707], [1.037, 6.193, -16.707], [0.092, 1.95, -16.367], [4.339, 1.95, -16.368], [4.332, 4.79, -16.298], [0.086, 4.79, -16.298], [4.331, 7.605, -16.302], [0.084, 7.606, -16.301], [2.199, 1.941, -15.744], [6.445, 1.941, -15.745], [6.441, 7.607, -15.638], [2.195, 7.608, -15.637], [6.445, 4.781, -15.602], [2.196, 4.782, -15.602], [8.482, 3.364, -14.843], [4.236, 3.363, -14.845], [8.498, 0.547, -14.846], [4.251, 0.547, -14.847], [4.256, 6.195, -14.729], [0.009, 6.195, -14.728], [6.368, 0.652, -13.87], [2.12, 0.651, -13.871], [6.377, 6.237, -13.811], [2.13, 6.236, -13.81], [2.105, 3.103, -13.651], [6.352, 3.097, -13.648], [8.492, 8.114, -12.177], [4.244, 4.641, -12.192], [4.244, 8.113, -12.178], [8.49, 4.642, -12.192], [6.369, 8.433, -10.525], [2.122, 8.433, -10.525], [6.369, 4.332, -10.525], [2.122, 4.332, -10.526], [6.371, 6.384, -8.911], [6.372, 2.135, -9.01], [2.124, 6.384, -8.911], [2.124, 2.135, -9.01], [8.495, 6.372, -7.501], [8.495, 2.124, -7.501], [4.247, 6.372, -7.501], [4.247, 2.124, -7.501], [0.0, 0.0, -6.048], [8.495, 4.248, -6.048], [4.247, 0.0, -6.048], [4.247, 4.248, -6.048], [6.371, 8.496, -4.501], [6.371, 4.248, -4.501], [2.124, 8.496, -4.501], [2.124, 4.248, -4.501], [6.371, 6.372, -2.952], [6.371, 2.124, -2.952], [2.124, 6.372, -2.952], [2.124, 2.124, -2.952], [8.495, 6.372, -1.5], [8.495, 2.124, -1.5], [4.247, 6.372, -1.5], [4.247, 2.124, -1.5], [0.0, 0.0, -0.047], [8.495, 4.248, -0.047], [4.247, 0.0, -0.047], [4.247, 4.248, -0.047], [6.371, 8.496, 1.5], [6.371, 4.248, 1.5], [2.124, 8.496, 1.5], [2.124, 4.248, 1.5], [6.371, 6.372, 3.048], [6.371, 2.124, 3.048], [2.124, 6.372, 3.048], [2.124, 2.124, 3.048], [8.495, 6.372, 4.501], [8.495, 2.124, 4.501], [4.247, 6.372, 4.501], [4.247, 2.124, 4.501], [0.0, 0.0, 5.954], [8.495, 4.248, 5.954], [4.247, 0.0, 5.954], [4.247, 4.248, 5.954], [6.371, 8.496, 7.501], [6.371, 4.248, 7.501], [2.124, 8.496, 7.501], [2.124, 4.248, 7.501], [6.374, 6.367, 9.051], [6.374, 2.128, 9.051], [2.107, 6.375, 9.039], [2.108, 2.12, 9.039], [0.002, 6.391, 10.515], [0.002, 2.098, 10.514], [4.232, 6.416, 10.5], [4.232, 2.07, 10.499], [4.081, 4.242, 11.866], [-0.016, 4.243, 11.965], [4.297, 8.49, 12.138], [0.06, 8.491, 12.122], [6.422, 7.031, 13.592], [6.421, 1.444, 13.592], [2.186, 7.017, 13.596], [2.185, 1.457, 13.597], [6.161, 4.238, 13.651], [2.139, 4.238, 13.734], [0.003, 4.237, 14.738], [0.044, 1.381, 14.784], [0.045, 7.092, 14.784], [4.298, 1.378, 14.799], [4.297, 7.095, 14.798], [2.096, 5.625, 15.583], [2.095, 2.849, 15.583], [6.323, 8.484, 15.588], [2.075, 8.484, 15.586], [6.328, 5.667, 15.602], [6.328, 2.807, 15.601], [4.194, 2.85, 16.234], [4.194, 5.622, 16.233], [8.438, 2.834, 16.252], [8.438, 5.639, 16.252], [8.43, 8.484, 16.279], [4.18, 8.484, 16.298], [3.258, 4.236, 16.646], [7.466, 4.237, 16.671], [7.485, 7.061, 16.664], [7.484, 1.412, 16.665], [3.237, 7.056, 16.664], [3.236, 1.417, 16.665], [5.308, 4.237, 17.454], [1.064, 7.064, 17.457], [1.063, 1.408, 17.456], [5.309, 1.422, 17.458], [5.31, 7.05, 17.459], [1.072, 4.237, 17.459], [7.405, 5.653, 18.253], [3.143, 5.653, 18.242], [7.396, 8.484, 18.256], [3.141, 8.484, 18.246], [7.403, 2.82, 18.254], [3.143, 2.819, 18.244], [5.232, 5.65, 19.039], [0.992, 5.653, 19.043], [5.238, 8.484, 19.034], [0.991, 8.484, 19.039], [5.232, 2.823, 19.039], [0.992, 2.821, 19.043], [4.255, 4.237, 19.395], [0.016, 4.237, 19.401], [4.258, 7.068, 19.396], [0.016, 7.069, 19.401], [4.26, 1.404, 19.397], [0.016, 1.403, 19.402], [2.106, 4.238, 20.178], [6.35, 4.238, 20.171], [2.109, 7.06, 20.18], [6.349, 7.064, 20.174], [2.109, 1.41, 20.177], [6.349, 1.406, 20.171], [8.443, 5.654, 20.988], [4.192, 5.652, 20.987], [8.443, 8.481, 20.985], [4.193, 8.481, 20.981], [8.443, 2.822, 20.987], [4.192, 2.823, 20.986], [6.285, 5.651, 21.763], [2.035, 5.65, 21.766], [6.288, 8.48, 21.755], [2.041, 8.48, 21.757], [6.289, 2.826, 21.758], [2.039, 2.826, 21.76], [5.31, 4.24, 22.122], [1.06, 4.24, 22.124], [5.309, 7.062, 22.121], [1.062, 7.062, 22.123], [5.313, 1.406, 22.115], [1.066, 1.406, 22.117], [3.152, 4.247, 22.922], [7.399, 4.248, 22.925], [3.148, 7.054, 22.922], [7.395, 7.055, 22.921], [3.152, 1.407, 22.897], [7.399, 1.406, 22.896]]}}, {"contact_face": "(010)", "contact_strains_percent": [-2.4, -2.5], "area_angstrom2": 72.2, "formula": "As21B71Cr72In36P22", "electron_barrier_eV": 0.23, "hole_barrier_eV": 0.52, "interface_energy_J_per_m2": 1.89, "rough_electron_barriers_at_the_semiconductors_upper_and_lower_faces_from_the_field_in_its_middle_eV": [0.12, 0.34], "k_mesh": [4, 4, 1], "largest_force_eV_per_angstrom": 0.061, "relaxation_settled": true, "thickest_mixed_layer_angstrom": 0.0, "contact_atoms": 143, "contact_atoms_over_3.6_angstrom_from_the_semiconductors": 93, "structure_from_the_learned_potential": {"lattice_angstrom": [[8.495, 0.0, 0.0], [0.0, 8.496, 0.0], [3.065, -1.767, 44.866]], "species": ["Cr", "Cr", "Cr", "Cr", "Cr", "Cr", "Cr", "Cr", "Cr", "B", "B", "B", "B", "B", "B", "B", "B", "B", "B", "B", "B", "B", "B", "B", "B", "B", "Cr", "Cr", "Cr", "Cr", "Cr", "Cr", "Cr", "Cr", "Cr", "P", "P", "P", "P", "As", "In", "In", "In", "In", "As", "As", "As", "As", "In", "In", "In", "In", "P", "P", "P", "P", "In", "In", "In", "In", "As", "As", "As", "As", "In", "In", "In", "In", "P", "P", "P", "P", "In", "In", "In", "In", "As", "As", "As", "As", "In", "In", "In", "In", "P", "P", "P", "P", "In", "In", "In", "In", "As", "As", "As", "As", "In", "In", "In", "In", "P", "P", "P", "P", "In", "In", "In", "In", "As", "As", "As", "As", "P", "P", "Cr", "Cr", "Cr", "Cr", "Cr", "Cr", "Cr", "Cr", "Cr", "B", "B", "B", "B", "B", "B", "B", "B", "B", "B", "B", "B", "B", "B", "B", "B", "B", "B", "Cr", "Cr", "Cr", "Cr", "Cr", "Cr", "Cr", "Cr", "Cr", "Cr", "Cr", "Cr", "Cr", "Cr", "Cr", "Cr", "Cr", "Cr", "B", "B", "B", "B", "B", "B", "B", "B", "B", "B", "B", "B", "B", "B", "B", "B", "B", "B", "Cr", "Cr", "Cr", "Cr", "Cr", "Cr", "Cr", "Cr", "Cr", "Cr", "Cr", "Cr", "Cr", "Cr", "Cr", "Cr", "Cr", "Cr", "B", "B", "B", "B", "B", "B", "B", "B", "B", "B", "B", "B", "B", "B", "B", "B", "B", "B", "Cr", "Cr", "Cr", "Cr", "Cr", "Cr", "Cr", "Cr", "Cr"], "cartesian_positions_angstrom": [[4.64, 2.509, -17.45], [4.633, 5.369, -17.444], [1.783, 2.516, -17.427], [7.468, 2.511, -17.426], [4.634, 8.192, -17.422], [1.79, 5.364, -17.42], [7.466, 5.364, -17.419], [7.468, 8.197, -17.409], [1.776, 8.197, -17.402], [3.202, 3.938, -16.813], [6.059, 3.937, -16.812], [3.218, 1.101, -16.776], [3.224, 6.786, -16.768], [6.038, 6.786, -16.765], [6.097, 1.095, -16.754], [0.38, 3.939, -16.755], [0.378, 6.786, -16.752], [0.313, 1.109, -16.71], [4.639, 3.938, -15.875], [1.771, 1.122, -15.808], [7.457, 6.81, -15.798], [1.803, 6.769, -15.797], [7.453, 3.911, -15.773], [4.661, 1.099, -15.762], [1.796, 3.938, -15.75], [4.636, 6.79, -15.719], [3.23, 2.537, -15.192], [3.23, 5.339, -15.182], [6.052, 2.516, -15.176], [6.039, 5.348, -15.17], [6.072, 8.204, -15.104], [0.374, 2.522, -15.098], [0.361, 5.37, -15.089], [3.194, 8.202, -15.088], [0.396, 8.183, -14.965], [7.374, 1.24, -13.841], [1.935, 1.264, -13.799], [1.913, 6.63, -13.783], [7.328, 6.665, -13.738], [4.652, 3.846, -13.687], [0.167, 4.14, -12.545], [4.328, 7.77, -12.467], [8.305, 8.402, -11.745], [4.318, 5.099, -11.374], [2.194, 8.481, -10.637], [6.671, 4.273, -10.549], [2.005, 4.252, -10.513], [6.078, 8.504, -10.424], [6.414, 6.378, -8.924], [6.373, 2.183, -8.967], [2.082, 6.421, -8.971], [2.122, 2.083, -9.002], [8.495, 6.372, -7.501], [8.495, 2.124, -7.501], [4.247, 6.372, -7.501], [4.247, 2.124, -7.501], [0.0, 0.0, -6.048], [8.495, 4.248, -6.048], [4.247, 0.0, -6.048], [4.247, 4.248, -6.048], [6.371, 8.496, -4.501], [6.371, 4.248, -4.501], [2.124, 8.496, -4.501], [2.124, 4.248, -4.501], [6.371, 6.372, -2.952], [6.371, 2.124, -2.952], [2.124, 6.372, -2.952], [2.124, 2.124, -2.952], [8.495, 6.372, -1.5], [8.495, 2.124, -1.5], [4.247, 6.372, -1.5], [4.247, 2.124, -1.5], [0.0, 0.0, -0.047], [8.495, 4.248, -0.047], [4.247, 0.0, -0.047], [4.247, 4.248, -0.047], [6.371, 8.496, 1.5], [6.371, 4.248, 1.5], [2.124, 8.496, 1.5], [2.124, 4.248, 1.5], [6.371, 6.372, 3.048], [6.371, 2.124, 3.048], [2.124, 6.372, 3.048], [2.124, 2.124, 3.048], [8.495, 6.372, 4.501], [8.495, 2.124, 4.501], [4.247, 6.372, 4.501], [4.247, 2.124, 4.501], [0.0, 0.0, 5.954], [8.495, 4.248, 5.954], [4.247, 0.0, 5.954], [4.247, 4.248, 5.954], [6.371, 8.496, 7.501], [6.371, 4.248, 7.501], [2.124, 8.496, 7.501], [2.124, 4.248, 7.501], [6.362, 6.412, 9.064], [6.371, 2.092, 8.978], [2.126, 6.384, 9.105], [2.107, 2.116, 9.047], [4.276, 2.078, 10.423], [8.45, 2.056, 10.446], [8.47, 6.417, 10.588], [4.261, 6.447, 10.612], [7.807, 4.195, 11.695], [4.911, 4.2, 11.705], [0.036, 0.058, 12.116], [4.454, 0.122, 12.109], [2.244, 0.543, 13.578], [6.127, 6.234, 14.053], [0.416, 3.494, 14.054], [3.667, 3.669, 14.055], [6.252, 0.848, 14.157], [0.762, 6.504, 14.259], [2.062, 2.181, 15.491], [7.633, 7.822, 15.548], [2.005, 4.961, 15.575], [4.914, 7.861, 15.6], [2.033, 7.849, 15.63], [7.713, 5.018, 15.641], [7.648, 2.167, 15.644], [4.897, 2.179, 15.651], [4.854, 5.003, 15.696], [0.602, 0.762, 16.213], [3.446, 6.434, 16.225], [3.468, 0.763, 16.23], [6.277, 3.6, 16.275], [0.621, 6.432, 16.296], [6.271, 6.421, 16.311], [0.611, 3.564, 16.316], [6.274, 0.754, 16.329], [3.452, 3.57, 16.328], [2.032, 0.773, 17.218], [7.702, 0.747, 17.261], [2.041, 6.413, 17.263], [2.03, 3.583, 17.27], [7.696, 6.432, 17.276], [4.855, 0.758, 17.28], [4.849, 6.439, 17.281], [7.688, 3.589, 17.283], [4.868, 3.582, 17.304], [0.622, 7.844, 17.905], [0.624, 2.165, 17.908], [3.441, 7.846, 17.918], [0.622, 5.007, 17.921], [3.437, 2.167, 17.922], [3.436, 5.006, 17.929], [6.28, 7.84, 17.931], [6.28, 5.014, 17.941], [6.28, 2.17, 17.944], [7.696, 0.758, 19.56], [7.697, 6.423, 19.56], [7.695, 3.589, 19.564], [4.861, 0.758, 19.563], [4.86, 6.422, 19.563], [4.862, 3.59, 19.567], [2.03, 0.756, 19.554], [2.031, 6.424, 19.558], [2.03, 3.59, 19.561], [6.278, 7.838, 20.202], [6.278, 5.006, 20.206], [6.278, 2.173, 20.207], [3.445, 7.838, 20.2], [3.445, 5.006, 20.203], [3.445, 2.172, 20.2], [0.615, 7.838, 20.197], [0.616, 5.006, 20.2], [0.616, 2.172, 20.198], [7.695, 7.838, 21.225], [7.695, 5.007, 21.227], [7.695, 2.173, 21.226], [4.861, 7.838, 21.226], [4.861, 5.007, 21.228], [4.861, 2.173, 21.228], [2.03, 7.838, 21.223], [2.03, 5.007, 21.226], [2.03, 2.173, 21.224], [6.279, 6.423, 21.865], [6.279, 3.59, 21.866], [6.279, 0.758, 21.864], [3.446, 6.423, 21.864], [3.446, 3.59, 21.865], [3.445, 0.758, 21.864], [0.616, 6.423, 21.864], [0.616, 3.59, 21.864], [0.617, 0.758, 21.863], [7.694, 7.836, 23.505], [7.694, 5.008, 23.506], [7.695, 2.174, 23.504], [4.862, 7.837, 23.505], [4.862, 5.007, 23.506], [4.861, 2.174, 23.505], [2.032, 7.837, 23.505], [2.032, 5.008, 23.505], [2.033, 2.174, 23.504], [6.277, 6.422, 24.145], [6.277, 3.592, 24.143], [6.277, 0.756, 24.141], [3.447, 6.422, 24.146], [3.446, 3.591, 24.144], [3.447, 0.756, 24.143], [0.616, 6.422, 24.144], [0.617, 3.592, 24.141], [0.616, 0.756, 24.14], [7.694, 6.423, 25.168], [7.694, 3.592, 25.162], [7.694, 0.756, 25.161], [4.86, 6.423, 25.174], [4.861, 3.592, 25.168], [4.861, 0.756, 25.166], [2.032, 6.423, 25.17], [2.032, 3.592, 25.168], [2.031, 0.756, 25.164], [6.277, 5.01, 25.812], [6.276, 2.174, 25.802], [6.277, 7.836, 25.81], [3.445, 5.01, 25.816], [3.445, 2.173, 25.812], [3.444, 7.837, 25.82], [0.619, 5.011, 25.813], [0.621, 2.174, 25.802], [0.622, 7.835, 25.815]]}, "structure_relaxed_in_r2scan": {"lattice_angstrom": [[8.495, 0.0, 0.0], [0.0, 8.496, 0.0], [3.081, -1.751, 44.899]], "species": ["Cr", "Cr", "Cr", "Cr", "Cr", "Cr", "Cr", "Cr", "Cr", "B", "B", "B", "B", "B", "B", "B", "B", "B", "B", "B", "B", "B", "B", "B", "B", "B", "Cr", "Cr", "Cr", "Cr", "Cr", "Cr", "Cr", "Cr", "Cr", "P", "P", "P", "P", "As", "In", "In", "In", "In", "As", "As", "As", "As", "In", "In", "In", "In", "P", "P", "P", "P", "In", "In", "In", "In", "As", "As", "As", "As", "In", "In", "In", "In", "P", "P", "P", "P", "In", "In", "In", "In", "As", "As", "As", "As", "In", "In", "In", "In", "P", "P", "P", "P", "In", "In", "In", "In", "As", "As", "As", "As", "In", "In", "In", "In", "P", "P", "P", "P", "In", "In", "In", "In", "As", "As", "As", "As", "P", "P", "Cr", "Cr", "Cr", "Cr", "Cr", "Cr", "Cr", "Cr", "Cr", "B", "B", "B", "B", "B", "B", "B", "B", "B", "B", "B", "B", "B", "B", "B", "B", "B", "B", "Cr", "Cr", "Cr", "Cr", "Cr", "Cr", "Cr", "Cr", "Cr", "Cr", "Cr", "Cr", "Cr", "Cr", "Cr", "Cr", "Cr", "Cr", "B", "B", "B", "B", "B", "B", "B", "B", "B", "B", "B", "B", "B", "B", "B", "B", "B", "B", "Cr", "Cr", "Cr", "Cr", "Cr", "Cr", "Cr", "Cr", "Cr", "Cr", "Cr", "Cr", "Cr", "Cr", "Cr", "Cr", "Cr", "Cr", "B", "B", "B", "B", "B", "B", "B", "B", "B", "B", "B", "B", "B", "B", "B", "B", "B", "B", "Cr", "Cr", "Cr", "Cr", "Cr", "Cr", "Cr", "Cr", "Cr"], "cartesian_positions_angstrom": [[4.633, 2.487, -17.456], [4.619, 5.355, -17.455], [1.759, 2.497, -17.427], [7.461, 2.49, -17.433], [4.626, 8.177, -17.417], [1.773, 5.346, -17.426], [7.456, 5.348, -17.421], [7.456, 8.181, -17.417], [1.753, 8.181, -17.409], [3.188, 3.919, -16.812], [6.049, 3.917, -16.814], [3.203, 1.086, -16.768], [3.209, 6.77, -16.763], [6.027, 6.769, -16.765], [6.094, 1.078, -16.739], [0.366, 3.924, -16.747], [0.365, 6.775, -16.737], [0.286, 1.091, -16.682], [4.623, 3.922, -15.87], [1.758, 1.095, -15.789], [7.443, 6.796, -15.777], [1.791, 6.757, -15.78], [7.438, 3.896, -15.766], [4.642, 1.092, -15.767], [1.788, 3.924, -15.751], [4.622, 6.757, -15.73], [3.216, 2.516, -15.187], [3.214, 5.32, -15.178], [6.033, 2.503, -15.182], [6.022, 5.322, -15.185], [6.034, 8.183, -15.098], [0.37, 2.523, -15.099], [0.352, 5.351, -15.096], [3.203, 8.184, -15.092], [0.387, 8.173, -14.919], [7.358, 1.223, -13.862], [1.909, 1.257, -13.765], [1.88, 6.627, -13.752], [7.302, 6.622, -13.721], [4.653, 3.819, -13.696], [0.173, 4.089, -12.557], [4.356, 7.862, -12.458], [8.403, 8.376, -11.787], [4.3, 5.199, -11.425], [2.256, 8.496, -10.597], [6.644, 4.27, -10.59], [2.016, 4.241, -10.541], [6.145, 8.533, -10.468], [6.416, 6.384, -8.958], [6.378, 2.194, -8.976], [2.081, 6.402, -8.973], [2.125, 2.103, -8.987], [8.495, 6.372, -7.501], [8.495, 2.124, -7.501], [4.247, 6.372, -7.501], [4.247, 2.124, -7.501], [0.0, 0.0, -6.048], [8.495, 4.248, -6.048], [4.247, 0.0, -6.048], [4.247, 4.248, -6.048], [6.371, 8.496, -4.501], [6.371, 4.248, -4.501], [2.124, 8.496, -4.501], [2.124, 4.248, -4.501], [6.371, 6.372, -2.952], [6.371, 2.124, -2.952], [2.124, 6.372, -2.952], [2.124, 2.124, -2.952], [8.495, 6.372, -1.5], [8.495, 2.124, -1.5], [4.247, 6.372, -1.5], [4.247, 2.124, -1.5], [0.0, 0.0, -0.047], [8.495, 4.248, -0.047], [4.247, 0.0, -0.047], [4.247, 4.248, -0.047], [6.371, 8.496, 1.5], [6.371, 4.248, 1.5], [2.124, 8.496, 1.5], [2.124, 4.248, 1.5], [6.371, 6.372, 3.048], [6.371, 2.124, 3.048], [2.124, 6.372, 3.048], [2.124, 2.124, 3.048], [8.495, 6.372, 4.501], [8.495, 2.124, 4.501], [4.247, 6.372, 4.501], [4.247, 2.124, 4.501], [0.0, 0.0, 5.954], [8.495, 4.248, 5.954], [4.247, 0.0, 5.954], [4.247, 4.248, 5.954], [6.371, 8.496, 7.501], [6.371, 4.248, 7.501], [2.124, 8.496, 7.501], [2.124, 4.248, 7.501], [6.342, 6.413, 9.054], [6.375, 2.093, 8.983], [2.132, 6.385, 9.094], [2.114, 2.116, 9.049], [4.279, 2.086, 10.428], [8.458, 2.083, 10.45], [8.466, 6.434, 10.532], [4.249, 6.475, 10.596], [7.786, 4.242, 11.694], [4.915, 4.226, 11.68], [0.08, 0.048, 12.054], [4.497, 0.131, 12.111], [2.264, 0.508, 13.568], [6.12, 6.193, 14.029], [0.408, 3.476, 14.047], [3.686, 3.676, 14.052], [6.27, 0.837, 14.174], [0.733, 6.544, 14.246], [2.05, 2.165, 15.514], [7.662, 7.828, 15.6], [2.01, 4.978, 15.59], [4.916, 7.842, 15.633], [2.03, 7.839, 15.656], [7.7, 5.012, 15.653], [7.668, 2.159, 15.655], [4.895, 2.174, 15.65], [4.859, 5.009, 15.709], [0.605, 0.759, 16.254], [3.448, 6.433, 16.251], [3.473, 0.763, 16.236], [6.277, 3.586, 16.291], [0.619, 6.42, 16.304], [6.281, 6.426, 16.322], [0.619, 3.574, 16.309], [6.277, 0.754, 16.331], [3.449, 3.57, 16.314], [2.039, 0.769, 17.235], [7.703, 0.745, 17.287], [2.041, 6.408, 17.278], [2.033, 3.586, 17.28], [7.698, 6.426, 17.294], [4.857, 0.756, 17.291], [4.855, 6.434, 17.296], [7.694, 3.586, 17.286], [4.866, 3.578, 17.303], [0.621, 7.842, 17.938], [0.632, 2.164, 17.929], [3.446, 7.841, 17.938], [0.622, 5.003, 17.955], [3.436, 2.167, 17.944], [3.436, 5.006, 17.954], [6.28, 7.836, 17.966], [6.283, 5.003, 17.956], [6.283, 2.171, 17.96], [7.699, 0.753, 19.574], [7.701, 6.419, 19.572], [7.697, 3.588, 19.573], [4.863, 0.756, 19.572], [4.862, 6.422, 19.572], [4.865, 3.588, 19.574], [2.033, 0.755, 19.56], [2.032, 6.421, 19.569], [2.033, 3.59, 19.566], [6.282, 7.836, 20.23], [6.281, 5.004, 20.229], [6.281, 2.172, 20.228], [3.448, 7.836, 20.224], [3.448, 5.005, 20.229], [3.448, 2.172, 20.225], [0.618, 7.836, 20.225], [0.618, 5.004, 20.23], [0.619, 2.171, 20.222], [7.698, 7.836, 21.251], [7.697, 5.005, 21.251], [7.698, 2.171, 21.249], [4.863, 7.838, 21.25], [4.864, 5.004, 21.252], [4.863, 2.172, 21.25], [2.033, 7.838, 21.248], [2.034, 5.004, 21.251], [2.033, 2.172, 21.247], [6.278, 6.421, 21.887], [6.281, 3.589, 21.889], [6.28, 0.758, 21.888], [3.45, 6.422, 21.887], [3.449, 3.588, 21.886], [3.447, 0.754, 21.887], [0.618, 6.422, 21.888], [0.617, 3.587, 21.884], [0.618, 0.756, 21.885], [7.698, 7.835, 23.534], [7.697, 5.008, 23.533], [7.695, 2.173, 23.532], [4.865, 7.838, 23.533], [4.866, 5.005, 23.533], [4.863, 2.173, 23.536], [2.033, 7.837, 23.533], [2.033, 5.005, 23.534], [2.035, 2.174, 23.534], [6.281, 6.422, 24.171], [6.28, 3.591, 24.169], [6.28, 0.757, 24.17], [3.45, 6.421, 24.17], [3.448, 3.59, 24.169], [3.449, 0.755, 24.169], [0.618, 6.421, 24.171], [0.619, 3.591, 24.168], [0.618, 0.756, 24.167], [7.696, 6.422, 25.198], [7.696, 3.592, 25.188], [7.697, 0.756, 25.187], [4.863, 6.421, 25.197], [4.863, 3.591, 25.194], [4.863, 0.756, 25.194], [2.037, 6.421, 25.194], [2.034, 3.593, 25.194], [2.035, 0.755, 25.191], [6.277, 5.009, 25.854], [6.278, 2.173, 25.842], [6.276, 7.836, 25.85], [3.45, 5.009, 25.855], [3.448, 2.172, 25.852], [3.453, 7.833, 25.862], [0.621, 5.012, 25.853], [0.621, 2.174, 25.839], [0.623, 7.834, 25.858]]}}, {"contact_face": "(010)", "contact_strains_percent": [3.5, 3.4], "area_angstrom2": 36.1, "formula": "As11B32Cr32In18P11", "electron_barrier_eV": -0.26, "hole_barrier_eV": 1.01, "interface_energy_J_per_m2": 1.65, "rough_electron_barriers_at_the_semiconductors_upper_and_lower_faces_from_the_field_in_its_middle_eV": [-0.13, -0.39], "k_mesh": [4, 4, 1], "largest_force_eV_per_angstrom": 0.082, "relaxation_settled": true, "thickest_mixed_layer_angstrom": 0.0, "contact_atoms": 64, "contact_atoms_over_3.6_angstrom_from_the_semiconductors": 40, "structure_from_the_learned_potential": {"lattice_angstrom": [[4.247, 4.248, 0.0], [-4.247, 4.248, 0.0], [-0.108, 0.241, 44.582]], "species": ["Cr", "Cr", "Cr", "Cr", "B", "B", "B", "B", "B", "B", "B", "B", "Cr", "Cr", "Cr", "Cr", "P", "P", "In", "In", "As", "As", "In", "In", "P", "P", "In", "In", "As", "As", "In", "In", "P", "P", "In", "In", "As", "As", "In", "In", "P", "P", "In", "In", "As", "As", "In", "In", "P", "P", "In", "In", "As", "As", "As", "P", "Cr", "Cr", "Cr", "Cr", "B", "B", "B", "B", "B", "B", "B", "B", "Cr", "Cr", "Cr", "Cr", "Cr", "Cr", "Cr", "Cr", "B", "B", "B", "B", "B", "B", "B", "B", "Cr", "Cr", "Cr", "Cr", "Cr", "Cr", "Cr", "Cr", "B", "B", "B", "B", "B", "B", "B", "B", "Cr", "Cr", "Cr", "Cr"], "cartesian_positions_angstrom": [[3.133, 3.192, -17.135], [1.03, 5.306, -17.135], [-1.115, 3.192, -17.135], [1.028, 1.057, -17.134], [-1.112, 5.299, -16.526], [1.026, 3.198, -16.526], [1.025, 7.446, -16.526], [3.135, 5.299, -16.525], [-0.043, 6.372, -15.625], [-0.043, 2.124, -15.625], [2.08, 4.249, -15.493], [-2.167, 4.249, -15.494], [2.081, 2.125, -14.94], [2.081, 6.373, -14.94], [-0.042, 4.248, -14.921], [4.205, 4.248, -14.92], [-0.064, 6.373, -13.652], [-0.064, 2.125, -13.651], [-4.221, 4.252, -12.033], [0.026, 4.252, -12.032], [2.146, 4.254, -10.505], [-2.102, 4.254, -10.505], [2.123, 2.131, -8.935], [2.123, 6.379, -8.935], [0.0, 6.372, -7.501], [0.0, 2.124, -7.501], [0.0, 0.0, -6.048], [0.0, 4.248, -6.048], [2.124, 4.248, -4.501], [-2.124, 4.248, -4.501], [2.124, 2.124, -2.952], [2.124, 6.372, -2.952], [0.0, 6.372, -1.5], [0.0, 2.124, -1.5], [0.0, 0.0, -0.047], [0.0, 4.248, -0.047], [2.124, 4.248, 1.5], [-2.124, 4.248, 1.5], [2.124, 2.124, 3.048], [2.124, 6.372, 3.048], [0.0, 6.372, 4.501], [0.0, 2.124, 4.501], [0.0, 0.0, 5.954], [0.0, 4.248, 5.954], [2.124, 4.248, 7.501], [-2.124, 4.248, 7.501], [2.104, 2.152, 9.063], [2.116, 6.347, 9.029], [0.02, 6.414, 10.51], [-0.039, 2.071, 10.531], [-0.347, 4.264, 11.85], [-3.576, 4.232, 11.999], [1.078, 3.317, 13.958], [-1.507, 5.747, 13.991], [-2.281, 2.369, 14.402], [-0.145, 0.228, 14.611], [-0.142, 2.327, 15.892], [2.019, 4.484, 15.897], [-0.144, 6.656, 15.906], [-2.323, 4.497, 15.907], [-0.148, 4.489, 16.495], [1.98, 2.362, 16.543], [-2.269, 2.362, 16.57], [-0.15, 0.243, 16.65], [-1.2, 3.433, 17.487], [0.908, 5.54, 17.491], [3.027, 3.416, 17.537], [0.922, 1.315, 17.538], [0.907, 3.433, 18.122], [-1.203, 5.544, 18.127], [-1.22, 1.317, 18.16], [-3.325, 3.412, 18.161], [-1.211, 3.427, 19.761], [0.914, 1.303, 19.771], [0.913, 5.551, 19.761], [3.037, 3.426, 19.77], [-1.211, 1.303, 20.37], [-3.335, 3.427, 20.37], [0.912, 3.427, 20.358], [-1.211, 5.551, 20.36], [-0.149, 2.366, 21.376], [-2.271, 4.489, 21.376], [1.973, 4.489, 21.376], [-0.149, 6.611, 21.376], [-0.15, 0.242, 21.976], [-2.273, 2.366, 21.975], [1.974, 2.366, 21.975], [-0.15, 4.49, 21.973], [-0.149, 2.366, 23.606], [-2.273, 4.49, 23.606], [1.974, 4.489, 23.606], [-0.15, 6.613, 23.606], [-0.151, 0.242, 24.203], [-2.274, 2.366, 24.203], [1.973, 2.366, 24.203], [-0.151, 4.49, 24.202], [0.911, 1.304, 25.216], [-1.212, 3.427, 25.216], [3.036, 3.427, 25.216], [0.91, 5.552, 25.216], [-3.335, 3.43, 25.815], [-1.214, 1.302, 25.815], [-1.214, 5.55, 25.814], [0.912, 3.43, 25.815]]}, "structure_relaxed_in_r2scan": {"lattice_angstrom": [[4.247, 4.248, 0.0], [-4.247, 4.248, 0.0], [-0.108, 0.231, 44.582]], "species": ["Cr", "Cr", "Cr", "Cr", "B", "B", "B", "B", "B", "B", "B", "B", "Cr", "Cr", "Cr", "Cr", "P", "P", "In", "In", "As", "As", "In", "In", "P", "P", "In", "In", "As", "As", "In", "In", "P", "P", "In", "In", "As", "As", "In", "In", "P", "P", "In", "In", "As", "As", "In", "In", "P", "P", "In", "In", "As", "As", "As", "P", "Cr", "Cr", "Cr", "Cr", "B", "B", "B", "B", "B", "B", "B", "B", "Cr", "Cr", "Cr", "Cr", "Cr", "Cr", "Cr", "Cr", "B", "B", "B", "B", "B", "B", "B", "B", "Cr", "Cr", "Cr", "Cr", "Cr", "Cr", "Cr", "Cr", "B", "B", "B", "B", "B", "B", "B", "B", "Cr", "Cr", "Cr", "Cr"], "cartesian_positions_angstrom": [[3.13, 3.196, -17.15], [1.033, 5.298, -17.15], [-1.119, 3.193, -17.15], [1.031, 1.047, -17.15], [-1.116, 5.292, -16.515], [1.031, 3.199, -16.514], [1.03, 7.447, -16.514], [3.132, 5.292, -16.514], [-0.041, 6.369, -15.62], [-0.04, 2.122, -15.62], [2.08, 4.246, -15.505], [-2.166, 4.246, -15.505], [2.083, 2.121, -14.94], [2.083, 6.369, -14.939], [-0.042, 4.246, -14.908], [4.205, 4.246, -14.908], [-0.062, 6.37, -13.631], [-0.06, 2.122, -13.631], [-4.224, 4.246, -12.033], [0.024, 4.246, -12.033], [2.142, 4.247, -10.503], [-2.105, 4.247, -10.503], [2.123, 2.123, -8.944], [2.123, 6.371, -8.944], [0.0, 6.372, -7.501], [0.0, 2.124, -7.501], [0.0, 0.0, -6.048], [0.0, 4.248, -6.048], [2.124, 4.248, -4.501], [-2.124, 4.248, -4.501], [2.124, 2.124, -2.952], [2.124, 6.372, -2.952], [0.0, 6.372, -1.5], [0.0, 2.124, -1.5], [0.0, 0.0, -0.047], [0.0, 4.248, -0.047], [2.124, 4.248, 1.5], [-2.124, 4.248, 1.5], [2.124, 2.124, 3.048], [2.124, 6.372, 3.048], [0.0, 6.372, 4.501], [0.0, 2.124, 4.501], [0.0, 0.0, 5.954], [0.0, 4.248, 5.954], [2.124, 4.248, 7.501], [-2.124, 4.248, 7.501], [2.129, 2.155, 9.074], [2.114, 6.358, 9.026], [0.046, 6.482, 10.532], [-0.041, 2.152, 10.499], [-0.196, 4.319, 11.891], [-3.744, 4.354, 12.04], [1.114, 3.293, 13.962], [-1.525, 5.607, 13.919], [-2.272, 2.351, 14.409], [-0.153, 0.199, 14.631], [-0.144, 2.302, 15.869], [2.019, 4.454, 15.88], [-0.155, 6.619, 15.873], [-2.317, 4.481, 15.89], [-0.151, 4.467, 16.531], [1.972, 2.342, 16.552], [-2.267, 2.34, 16.565], [-0.152, 0.22, 16.649], [-1.206, 3.407, 17.483], [0.906, 5.524, 17.481], [3.025, 3.394, 17.525], [0.914, 1.295, 17.528], [0.906, 3.416, 18.12], [-1.206, 5.524, 18.125], [-1.226, 1.296, 18.173], [-3.332, 3.381, 18.167], [-1.214, 3.405, 19.751], [0.904, 1.28, 19.759], [0.91, 5.535, 19.752], [3.037, 3.412, 19.759], [-1.212, 1.285, 20.385], [-3.338, 3.411, 20.381], [0.912, 3.407, 20.367], [-1.216, 5.536, 20.366], [-0.152, 2.35, 21.376], [-2.273, 4.472, 21.374], [1.97, 4.474, 21.375], [-0.151, 6.595, 21.375], [-0.15, 0.223, 21.981], [-2.277, 2.351, 21.981], [1.972, 2.35, 21.975], [-0.152, 4.473, 21.974], [-0.15, 2.348, 23.611], [-2.275, 4.478, 23.606], [1.973, 4.473, 23.605], [-0.154, 6.601, 23.611], [-0.151, 0.228, 24.212], [-2.275, 2.352, 24.211], [1.972, 2.352, 24.212], [-0.151, 4.475, 24.207], [0.911, 1.29, 25.206], [-1.212, 3.415, 25.202], [3.034, 3.414, 25.206], [0.91, 5.537, 25.202], [-3.334, 3.412, 25.833], [-1.216, 1.293, 25.832], [-1.213, 5.537, 25.834], [0.911, 3.415, 25.834]]}}], "notes_on_the_results": {"notes": ["in cells 1, 2 and 3 the two interfaces together are rich in the semiconductor's anions, as the search could choose among a face's endings and add atoms; a real contact with fewer to draw on could have another barrier", "at electron barriers under 0.10 eV the Fermi level is inside r²SCAN's own conduction band, whose electrons may hold the barrier up", "the search could add or remove atoms at the chemical potentials given, as if from a reservoir, and the interface energy includes what that gained; had the two crystals been their only source, with pure elements left over or the alloy's proportions shifted, the same cells would give 2.35 J/m², or less if those elements reacted in turn", "along (001) this ordered alloy is a stack of pure planes, and the search tried only three of each face's four endings, so which parent compound's layer meets the contact, and a surplus of up to a plane, may come from that limit or from only a slight preference"]}, "run_times": ["structure search with the learned potential PET-MAD, 6 runs (96 to 257 atoms): 522 to 1,255 s each on 16 vCPUs (AMD EPYC).", "r²SCAN relaxation in our DFT code, 3 runs (104 to 222 atoms): 103 to 585 s each on 16 vCPUs (AMD EPYC, Intel Xeon).", "r²SCAN single point in our DFT code (187 atoms): 260 s on 60 vCPUs (AMD EPYC).", "r²SCAN single point in our DFT code (222 atoms): 422 s on 60 vCPUs (Intel Xeon).", "r²SCAN single point in our DFT code (104 atoms): 167 s on 16 vCPUs (Intel Xeon)."]}